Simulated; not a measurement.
{"formula": "NbTeS4", "space_group": "P-1", "property": "Bader charges", "method": {"name": "r²SCAN+rVV10, with Bader's analysis of the density", "program": "our DFT code", "known_error": "In our tests on over 100 crystals, our DFT code's and VASP's mean charges of an element differed by 0.01 e in the median, and by about 0.3 e at most, in perchlorates, where our DFT code's match a calculation with all the electrons."}, "notes": ["Sites are numbered by element in the order of the structure's list, and are given only where an element's atoms differ by 0.05 e or more.", "A Bader charge is not an oxidation state: in a salt it's usually smaller, and in an alloy it also counts how the atoms share the space.", "Our own script averages the atoms' charges, and gives any maximum of the density on a bond between two like atoms of a non-metal or metalloid to those atoms.", "The values leave out spin–orbit coupling."], "caution": "The crystal's structure or ground state is in some doubt; see the notes after the results.", "structure": {"cell": {"a": 6.283, "b": 6.405, "c": 8.461, "alpha": 103.22, "beta": 116.81, "gamma": 95.66}, "sites": [["Nb", "2i", 0.2224, 0.4994, 0.5], ["Te", "2i", 0.305, 0.8203, 0.956], ["S", "2i", 0.1452, 0.4172, 0.7544], ["S", "2i", 0.1206, 0.8481, 0.6401], ["S", "2i", 0.3284, 0.4001, 0.2348], ["S", "2i", 0.4524, 0.7266, 0.3848]], "relaxed_in": "r²SCAN+rVV10", "starting_structure": "a calculated one from the Alexandria database"}, "values": {"mean_charges_e": {"Nb": 1.71, "Te": 0.58, "S": -0.57}, "charges_of_unlike_sites_e": {"S1": -0.72, "S2": -0.7, "S3": -0.44, "S4": -0.42}, "mean_basin_volumes_Å3": {"Nb": 12.1, "Te": 32.3, "S": 24.8}}, "ground_state": {"method": "r²SCAN+rVV10", "program": "our DFT code", "energy_above_hull_meV_per_atom": 80, "magnetic_order": "none"}, "notes_on_the_results": {"notes": ["The remaining notes are on the crystal's structure and ground state.", "The crystal's relaxation moved far from the starting structure.", "In r²SCAN+rVV10, a gap as narrow as this crystal's is often half the real one, or less."]}, "run_times": {"this_property": ["Our DFT code, r²SCAN+rVV10 single point with Bader charges (12 atoms, 144 k-points): 16 s on 16 vCPUs (AMD EPYC)."]}}